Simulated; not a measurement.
{"series": "Selective deposition: MoF₆ [molybdenum hexafluoride], after each inhibitor, on two surfaces. The first is bare Mo(110), and the second is amorphous SiO₂ with 4.1 OH per nm²", "what_changes": "the inhibitor", "about": "These values are gathered from the members' own records, and the series may have further members that aren't given here. A pair of members is compared in the methods that have both. The methods disagree on it if two put it in opposite orders, each by more than any stated margin, and it's otherwise too close to tell if one is within that margin. Signs are counted likewise. A percentage is null where the mean size is within the margin. Agreement between methods doesn't show that they're right.", "quantities": [{"quantity": "the inhibitor's binding energy on the first clean surface less that on the second, in eV, which is negative where the first binds it more strongly", "methods_and_checks": ["Plane-wave PAW DFT, on periodic slabs. Learned potentials quenched any glass and proposed the poses and paths, and r²SCAN+rVV10 refined the lowest, so it gives the structures, bond lengths and charges. The other functionals' energies are single points on those structures, with hybrids only where the slab has a gap. A lower pose or path may exist, and only a few sorts of first reaction were searched. This method's transition states missed our check against measurements: r²SCAN+rVV10 put 18 of 19, mostly of small molecules on silicon and metals, lower against the gas than experiments do, and was off by 0.38 eV on average (76% of their mean size, or 3.7 decades in a rate at 250 °C), and rev-vdW-DF2 by 0.30 eV (59%). A second check judged r²SCAN+rVV10's mean errors by pass marks that we fixed beforehand. Its measurements are mostly of small molecules, and its desorptions mostly of weakly bound ones, near 200 K. The 55 free-energy barriers to desorption from metals were 22% off, mostly too high, which passes, but is no better than guessing one value for all (rev-vdW-DF2 was 30% off, mostly too low, and misses). Without Au and Ag r²SCAN+rVV10's error is 32%, which would miss. The 31 on bare oxides and graphite were 18% off, which passes (rev-vdW-DF2 was 29% off, and misses). The 20 prefactors of desorption were 1.5 decades off, mostly too high, which only just passes, but is no better than guessing one value for all. The 16 free-energy barriers to a first reaction on metals were 26% off, mostly too low, which misses (rev-vdW-DF2 was 26% off, mostly too low, and misses). The 14 free-energy barriers to a layer's decomposition on metals were 51% off, mostly too high, which misses, and is no better than guessing one value for all (rev-vdW-DF2 was 50% off, and misses). The worst was four times too high, in a perfect layer that left its fragments no free site, and 3 more layers gave no value. The 10 chances that a precursor reacts at a collision were 4.2 decades off, too high in 8, which misses, and is no better than guessing one value for all (rev-vdW-DF2 was 4.0 decades off, too high in 8, and misses). About half of those references are our estimates from the dose that saturates a face, whereas the calculation is for its best site. The 12 chances that H₂ or CH₄ reacts at a collision with a metal were 1.6 decades off, too high in 12, which passes (rev-vdW-DF2 was 1.0 decades off, too high in 10, and passes). The 43 full layers' densities were 27% off, which misses. On metals the outcome was right for 42 of 43 molecules that react on heating, and 18 of 27 that leave whole, which misses. Another 5 of its slowest cases hadn't ended. No rate was checked for a precursor of Mo, Ru or Hf, on a native oxide, or for any precursor on a layer. These are calculated steps on ideal slabs, and no forecast of whether or where a film grows, even where the methods agree. A rule that we built on such steps called 22 of 50 published cases of selective deposition rightly (44%), where always saying “no selectivity” gets 25."], "members": [{"member": "AcOH [acetic acid]", "note": "Its binding on Mo(110) has these doubts. The bound molecule has a bond far longer than in the gas (C–O, by 20%), so it's only loosely called whole.", "r²SCAN+rVV10": -0.84, "rev-vdW-DF2": -0.64, "optB88-vdW": -0.54}, {"member": "BuPO₃H₂ [butylphosphonic acid]", "r²SCAN+rVV10": -0.39, "rev-vdW-DF2": -0.23, "optB88-vdW": -0.11}, {"member": "EtOH [ethanol]", "r²SCAN+rVV10": -0.09, "rev-vdW-DF2": 0.05, "optB88-vdW": 0.15}, {"member": "Si(nPr)(OMe)₃ [trimethoxy(propyl)silane]", "note": "Its binding on Mo(110) has these doubts. The bound molecule has a bond far longer than in the gas (Si–O, by 22%), so it's only loosely called whole.", "r²SCAN+rVV10": -0.61, "rev-vdW-DF2": -0.4, "optB88-vdW": -0.08}, {"member": "SiMe₂(NMe₂)₂ [bis(dimethylamino)dimethylsilane]", "note": "Its binding on Mo(110) has these doubts. The bound molecule comes within 3.0 Å of its periodic image, so its energy includes that contact.", "r²SCAN+rVV10": -0.54, "rev-vdW-DF2": -0.32, "optB88-vdW": -0.01}, {"member": "SiMe₃(NMe₂) [(dimethylamino)trimethylsilane]", "r²SCAN+rVV10": -0.25, "rev-vdW-DF2": -0.04, "optB88-vdW": 0.15}], "agreement": {"margin": 0.05, "all methods": {"on_each_member's_sign": {"agree": 3, "disagree": 2, "too_close_to_tell": 1}, "on_each_pair's_order": {"agree": 12, "disagree": 1, "too_close_to_tell": 2}}, "rev-vdW-DF2 against r²SCAN+rVV10": {"on_each_member's_sign": {"agree": 4, "disagree": 0, "too_close_to_tell": 2}, "on_each_pair's_order": {"agree": 15, "disagree": 0}, "mean_difference": 0.19, "mean_absolute_difference_as_percent_of_the_mean_size": 41.9, "mean_absolute_difference_in_changes_between_members_as_percent_of_their_mean_size": 11.2}, "optB88-vdW against r²SCAN+rVV10": {"on_each_member's_sign": {"agree": 3, "disagree": 2, "too_close_to_tell": 1}, "on_each_pair's_order": {"agree": 12, "disagree": 1, "too_close_to_tell": 2}, "mean_difference": 0.38, "mean_absolute_difference_as_percent_of_the_mean_size": 83.8, "mean_absolute_difference_in_changes_between_members_as_percent_of_their_mean_size": 46.2}}}]}